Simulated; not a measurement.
{"formula": "Sr3In(BO3)3", "space_group": "R-3", "property": "Seebeck coefficient against doping and temperature", "of": {"carriers": "electrons"}, "method": {"name": "Boltzmann equation at a constant relaxation time, on HSE06's bands with spin–orbit coupling, as our own script fitted them to its levels and r²SCAN's", "program": "The DFT code and BoltzTraP2 26.3.1", "known_error": "In our only tests with gaps over 1 eV in r²SCAN, on three oxides and TiCoSb, whose gaps reach 2.2 eV, it fell short of all 14 measured coefficients, typically by a third."}, "notes": ["BoltzTraP2 interpolated the bands from 90 k-points that symmetry leaves distinct, and misses further points near the edges by about 2 meV.", "Each mass is that of one parabolic band with as many electrons and the same conductivity or Seebeck coefficient.", "The values without an axis are for grains of all orientations side by side.", "While one sign of carrier conducts, the coefficient depends on how the relaxation time changes with energy, and not on its length. The second set of values has scattering in proportion to the density of states, which in doped crystals missed measurements by more, nearly always falling short, and sometimes had the wrong sign.", "The highest power factor is sought among the dopings of 10¹⁷ to 10²¹ per cm³ that give the coefficient the carriers' own sign, and leave the Fermi level within 0.5 eV of the gap.", "Doping only moves the Fermi level in the static crystal's bands, which is crude at 10²¹ per cm³. Phonon drag and polarons are left out, and whether the crystal can be so doped or so heated isn't calculated.", "The remaining notes are on the crystal's structure and ground state.", "The gap in r²SCAN is typically 20 to 30% too narrow, by our tests."], "caution": "Some of these results are doubtful; see the notes after them.", "structure": {"cell": {"a": 12.188, "c": 9.195}, "sites": [["Sr", "18f", 0.0398, 0.4696, 0.3071], ["In", "3a", 0, 0, 0], ["In", "3b", 0, 0, 0.5], ["B", "18f", 0.0566, 0.1944, 0.2348], ["O", "18f", 0.0055, 0.2634, 0.1825], ["O", "18f", 0.0327, 0.8768, 0.1457], ["O", "18f", 0.0518, 0.1711, 0.383]], "relaxed_in": "r²SCAN", "starting_structure": "a calculated one from the Materials Cloud three-dimensional crystals database, as copied in the data set Massive Atomic Diversity"}, "values": {"net_doping_per_cm3": [1e+18, 1e+19, 1e+20, 1e+21], "seebeck_coefficient_microvolt_per_K": {"300 K": [-423, -231, -79, null], "600 K": [-514, -318, -140, -31], "900 K": [-567, -370, -183, -41]}, "seebeck_coefficient_with_scattering_by_density_of_states_microvolt_per_K": {"300 K": [-372, -185, -49, null], "600 K": [-462, -267, -96, 8], "900 K": [-512, -316, -132, 8]}, "seebeck_coefficient_by_axis_microvolt_per_K": {"a": {"300 K": [-422, -230, -78, null], "600 K": [-513, -317, -138, -24], "900 K": [-565, -368, -180, -32]}, "c": {"300 K": [-424, -232, -80, null], "600 K": [-516, -320, -142, -40], "900 K": [-572, -374, -188, -52]}}, "conductivity_over_relaxation_time_1e18_per_ohm_m_s": {"300 K": [0.047, 0.47, 4.4, null], "600 K": [0.045, 0.45, 4.3, 29], "900 K": [0.042, 0.42, 4.0, 27]}, "conductivity_over_relaxation_time_by_axis_1e18_per_ohm_m_s": {"a": {"300 K": [0.045, 0.44, 4.2, null], "600 K": [0.042, 0.42, 4.0, 25], "900 K": [0.039, 0.39, 3.7, 23]}, "c": {"300 K": [0.053, 0.52, 5.0, null], "600 K": [0.05, 0.5, 4.8, 37], "900 K": [0.048, 0.48, 4.6, 35]}}, "fermi_level_above_the_conduction_band_bottom_eV": {"300 K": [-0.06, 0.0, 0.13, null], "600 K": [-0.18, -0.06, 0.11, 0.5], "900 K": [-0.32, -0.14, 0.07, 0.48]}, "conductivity_mass_in_electron_masses": {"300 K": [0.6, 0.6, 0.63, null], "600 K": [0.63, 0.63, 0.66, 0.97], "900 K": [0.67, 0.67, 0.7, 1.1]}, "seebeck_mass_in_electron_masses": {"300 K": [0.58, 0.58, 0.59, null], "600 K": [0.59, 0.59, 0.59, 0.51], "900 K": [0.59, 0.59, 0.59, 0.46]}, "highest_power_factor_over_relaxation_time_1e10_W_per_m_K2_s": {"300 K": 3.1, "600 K": 8.3, "900 K": 14}, "doping_at_that_power_factor_per_cm3": {"300 K": 4e+19, "600 K": 1e+20, "900 K": 2e+20}, "seebeck_coefficient_at_that_power_factor_microvolt_per_K": {"300 K": -130, "600 K": -140, "900 K": -150}, "gap_of_these_bands_eV": 5.63}, "ground_state": {"method": "r²SCAN", "program": "dft", "energy_above_hull_meV_per_atom": 0, "magnetic_order": "none"}, "notes_on_the_results": {"notes": ["The bands are r²SCAN's, corrected by a fit to HSE06's own levels at 36 k-points. Near the edges the fit misses a point that is left out of it by about 2 meV, on average.", "The bands have a gap of 5.63 eV, against a gap of 4.52 eV in r²SCAN with spin–orbit coupling.", "Within 0.3 eV of their bottom, the conduction bands have minima at Γ (one valley).", "A null Seebeck coefficient at one doping is where the Fermi level would lie over 0.5 eV beyond the gap, which wasn't calculated."]}, "run_times": {"this_property": ["r²SCAN+SOC single point with band energies, 5 runs (32 atoms, 3×3×3 k-mesh): from 15 s (bands at 6 k-points) to 73 s (bands at 67 k-points) on 16 vCPUs (AMD EPYC), summing to 2.9 min.", "Gaussian-process model of a hybrid's correction to the bands, 3 runs: 2 s each on 4 vCPUs (AMD EPYC), summing to 6 s.", "HSE06+SOC single point with band energies, 5 runs (32 atoms, 3×3×3 k-mesh, bands at 6 k-points, light settings): 3.9 to 5.0 min each on 16 vCPUs (AMD EPYC), summing to 22 min.", "BoltzTraP2, band interpolation and Boltzmann transport (32 atoms, 17 bands, 90 irreducible k-points): 7 s on 4 vCPUs (AMD EPYC).", "BoltzTraP2, band interpolation and search for valleys (32 atoms, 17 bands, 90 irreducible k-points): 3 s on 4 vCPUs (AMD EPYC).", "Together these used 6.7 vCPU-hours."]}}